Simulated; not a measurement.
{"formula": "KO2", "space_group": "Immm", "property": "a calculation that gave no result", "of": {"calculation": "the vibrations' shifts with pressure"}, "method": {"name": "the vibrations' shifts with pressure, for the crystal as relaxed in r²SCAN", "program": "dft"}, "notes": ["The remaining notes are on the crystal's structure and ground state.", "Where the moments lie on non-metals, the gap in r²SCAN can be far narrower than a hybrid functional's.", "r²SCAN can choose the wrong magnetic order, or give one to a crystal that really has none."], "caution": "The crystal's structure or ground state is in some doubt; see the notes after the results.", "structure": {"cell": {"a": 3.688, "b": 4.07, "c": 6.714}, "sites": [["K", "2a", 0, 0, 0], ["O", "4i", 0, 0, 0.4007]], "relaxed_in": "r²SCAN", "starting_structure": "a measured one from the Crystallography Open Database"}, "ground_state": {"method": "r²SCAN", "program": "dft", "energy_above_hull_meV_per_atom": 0, "magnetic_order": "ferromagnetic", "kind_of_order_is_decided_in_this_method": false}, "notes_on_the_results": {"notes": ["The force constants of the relaxed, squeezed and stretched cells couldn't all be had. The electrons settled in another state.", "The remaining notes are on the crystal's structure and ground state.", "Its volume ends 8% smaller than in the measured structure from which it began, which is beyond the usual error.", "The crystal's relaxation began in space group I4/mmm with 3 atoms in the primitive cell, and didn't keep that symmetry.", "The magnetic order is undecided, since the lowest states are too close to rank with confidence."]}, "run_times": {"this_calculation": ["r²SCAN relaxation in a fixed cell, 7 runs (6 atoms, 1,008 k-points, spin-polarised): from 14 s (1 step) to 24 s (3 steps) on 16 vCPUs (AMD EPYC), summing to 2.1 min.", "r²SCAN finite-difference Γ-point phonons with their ground state, with its SCF unconverged (6 atoms, 1,008 k-points, spin-polarised): 9.5 min on 16 vCPUs (Intel Xeon).", "r²SCAN finite-difference Γ-point phonons with their ground state (6 atoms, 1,008 k-points, spin-polarised): 14 min on 16 vCPUs (Intel Xeon).", "Together these used 6.8 vCPU-hours."]}}